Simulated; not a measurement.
{"formula": "Ta5Nb5Mo2", "space_group": "C2/m", "property": "orbital make-up of the electronic states", "method": {"name": "r²SCAN, with Löwdin's projections of the states", "program": "our DFT code", "known_error": "In our tests on 61 crystals, our DFT code and VASP agreed within 0.05 eV on a centre and 1 point on a share nine times in ten, but another choice of orbitals often changes a share by 10 to 60% of itself, and typically moves a centre by 0.1 eV, or by 0.3 for an early metal's d and 0.7 for a metal's p."}, "notes": ["Our DFT code projects the states on free atoms' orbitals, made orthogonal by Löwdin's method, and our own script averages over energy, so counts and shares are approximate.", "A shell's centre is the mean energy of the middle 80% of its filled states, over all its element's atoms, and its marks are the means around their 10% and 90% points. Its count includes its share of the bonds, so a formally empty shell has one too.", "Energies are from the Fermi level, and states are counted down to −17 eV. A shell may have gaps between its marks, so its centre is a mean and needn't be a level. Weight in a distant band can pull a mark far out, and the centre too.", "Densities of states are of both spins, and are converged to about 5%, except beside narrow peaks and in dips. Those at the Fermi level are averaged over about 0.1 eV, so beside a steep edge they take in its tail.", "The rest of the states lies in shells that aren't named, such as most elements' outer s, or in no orbital, as between the atoms. Most metals' empty p shells aren't projected on, so their neighbours' counts and shares take in part of that weight.", "These states are calculated without spin–orbit coupling, which would split Ta 5d."], "values": {"filled_shells": {"Ta 5d": {"electrons_per_atom": 3.9, "centre_eV": -1.77, "lower_mark_eV": -3.6, "upper_mark_eV": -0.3}, "Nb 4d": {"electrons_per_atom": 4.3, "centre_eV": -1.77, "lower_mark_eV": -3.7, "upper_mark_eV": -0.3}, "Mo 4d": {"electrons_per_atom": 5.3, "centre_eV": -1.93, "lower_mark_eV": -3.7, "upper_mark_eV": -0.5}}, "states_at_the_fermi_level_per_eV_per_atom": 1.12, "mean_states_per_eV_per_atom_in_ranges_from_the_fermi_level": {"−1.5 to 0 eV": 1.36, "−0.3 to 0 eV": 1.32, "0 to 0.3 eV": 0.99, "0 to 1.5 eV": 0.56}, "shares_at_the_fermi_level_percent": {"Nb 4d": 38, "Ta 5d": 35, "Mo 4d": 12, "the rest": 14}, "states_at_the_fermi_level_per_eV_per_atom_of_its_element": {"Ta 5d": 0.95, "Nb 4d": 1.03, "Mo 4d": 0.82}}, "structure": {"cell": {"a": 13.818, "b": 4.648, "c": 7.974, "beta": 124.62}, "sites": [["Ta", "2a", 0, 0, 0], ["Ta", "4i", 0.0847, 0, 0.7444], ["Ta", "4i", 0.2502, 0, 0.2546], ["Nb", "2d", 0, 0.5, 0.5], ["Nb", "4i", 0.3382, 0, 0.0031], ["Nb", "4i", 0.4112, 0, 0.7396], ["Mo", "4i", 0.1665, 0, 0.4991]], "relaxed_in": "r²SCAN", "starting_structure": "a calculated one from the Alexandria database"}, "ground_state": {"method": "r²SCAN", "program": "our DFT code", "energy_above_hull_meV_per_atom": 31, "magnetic_order": "none"}, "notes_on_the_results": {"notes": ["Within 1.5 eV of the Fermi level the density of states, per eV and atom and averaged over about 0.1 eV, is highest (1.68) at −0.45 eV. It stays above half of that from −2.03 to +0.28 eV, which reaches beyond those 1.5 eV. Within 1.5 eV of the Fermi level it is lowest (0.38) at +1.00 eV."]}, "run_times": {"this_property": ["Our DFT code, r²SCAN single point with density of states (12 atoms, 9×9×9 k-mesh, 16×16×16 k-mesh for the density of states): 2.2 min on 16 vCPUs (AMD EPYC)."]}}